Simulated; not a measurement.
{"formula": "C11H10O3", "space_group": "P2_1", "property": "self-trapping of a carrier as a small polaron", "of": {"carrier": "hole"}, "method": {"name": "r²SCAN+rVV10 supercell at one k-point, searched from several distortions in PBEsol, with the carrier's self-interaction avoided by taking its energy from an orbital of the distorted, neutral cell and its forces from a run with a twentieth of it, and corrected for the cell's size", "program": "VASP 6.6.1, with our DFT code for the permittivities, and pydefect 0.10.1 for the correction", "known_error": "In 34 cases in oxides and halides, of which only three were free holes, it agreed with measurement on whether a carrier traps itself."}, "notes": ["A starting distortion around a single atom was calculated for O and C, and for no other element.", "The remaining notes are on the crystal's structure and ground state.", "In a crystal of molecules, the gap in r²SCAN+rVV10 was typically 35 to 45% narrower than by G₀W₀ in our tests."], "structure": {"cell": {"a": 7.107, "b": 6.103, "c": 10.294, "beta": 99.34}, "sites": [["C", "2a", 0.0067, 0.0001, 0.0682], ["C", "2a", 0.0017, 0.5, 0.7923], ["C", "2a", 0.058, 0.5159, 0.5076], ["C", "2a", 0.0956, 0.5032, 0.3801], ["C", "2a", 0.1714, 0.481, 0.75], ["C", "2a", 0.2097, 0.9963, 0.0342], ["C", "2a", 0.2024, 0.4715, 0.615], ["C", "2a", 0.2764, 0.4428, 0.3565], ["C", "2a", 0.3842, 0.4126, 0.5898], ["C", "2a", 0.3901, 0.9841, 0.8632], ["C", "2a", 0.4201, 0.3972, 0.4616], ["H", "2a", -0.0144, 0.5377, 0.297], ["H", "2a", 0.0834, 0.0607, 0.4752], ["H", "2a", 0.1325, 0.0081, 0.2744], ["H", "2a", 0.2981, 0.4667, 0.8247], ["H", "2a", 0.301, 0.4314, 0.2555], ["H", "2a", 0.3592, 0.9915, 0.7563], ["H", "2a", 0.4794, 0.1216, 0.9023], ["H", "2a", 0.4607, 0.8304, 0.8955], ["H", "2a", 0.4389, 0.8506, 0.5556], ["H", "2a", 0.4966, 0.3815, 0.6723], ["O", "2a", 0.1309, 0.4998, 0.0206], ["O", "2a", 0.2066, 0.9955, 0.9054], ["O", "2a", 0.3533, 0.9928, 0.116]], "relaxed_in": "r²SCAN+rVV10", "starting_structure": "a measured one from the Crystallography Open Database"}, "values": {"trapping_energy_eV": 0.0}, "ground_state": {"method": "r²SCAN+rVV10", "program": "our DFT code", "energy_above_hull_meV_per_atom": 234, "magnetic_order": "none"}, "notes_on_the_results": {"notes": ["The supercell has 96 atoms, and its images lie 9.4 Å apart. In that cell, at one mean-value k-point, away from Γ, VASP relaxed eight starting distortions with PBEsol, and then with r²SCAN+rVV10 the lowest that stayed localised and the likeliest that didn't. In r²SCAN+rVV10, at that k-point, the undistorted cell's highest filled orbital is 85% on C and 15% on O, counting only what lies within spheres about the atoms. The hole's level is the energy of the highest filled orbital of the distorted, neutral cell.", "A localised hole is only metastable, and costs 0.01 eV more than a free one at the valence-band top. So the trapping energy is given as 0, though that cost is within this method's error. Its level lies 0.44 eV above that edge, and the distortion costs 0.45 eV.", "48% of its orbital is on one O, with 26% on another O and 8% on one C nearby. The first O's bond to C, of 1.23 Å, hardly changes. Farther out, two O at 3.57 Å move most, by 0.28 Å inwards.", "These energies already include pydefect's correction for the cell's small size, mostly for the ions' polarisation beyond it. It lowers the hole's energy by 0.13 eV and deepens its level by 0.26 eV, but those parts depend on the supercell, and only the totals belong to the crystal. The correction uses a high-frequency permittivity of 2.2 to 4.5 by axis, and a static permittivity of 3.2 to 5.3 by axis.", "The remaining notes are on the crystal's structure and ground state.", "Its volume ends 9% smaller and its cell's b ends 7% shorter than in the measured structure from which it began. The calculation leaves out thermal and zero-point expansion."]}, "run_times": {"this_property": ["Our DFT code, r²SCAN single point, 2 runs (48 atoms): 10 s (24 k-points) and 17 s (90 k-points) on 16 vCPUs (Intel Xeon).", "Our DFT code, r²SCAN single point with band energies, 2 runs (48 atoms, 24 k-points): 18 s (bands at 21 k-points) and 19 s (bands at 76 k-points) on 16 vCPUs.", "Our DFT code, r²SCAN DFPT Γ-point phonons, permittivity and Born charges with their ground state (48 atoms, 36 k-points, further k-points of its own for the field's response): 3.9 min on 16 vCPUs (Intel Xeon).", "pydefect, finite-size charge corrections, 4 runs: 3 to 12 s each on 4 vCPUs (AMD EPYC), summing to 26 s."]}}